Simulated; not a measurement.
{"property": "migration barrier of a dopant or an impurity", "host": "NiSi", "host_structure": "orthorhombic", "guest": "B", "defect": "B on a site of Si, paired with a vacancy of Si", "definition": "The highest point of the lowest path that was found on which the guest can travel without end in at least one direction, counted from the defect's lowest form (a form is a relaxed local minimum). As for diffusion in equilibrium, the path needn't pass through that form, though a guest that starts there has to get out of it first. Only paths on which the vacancy stays within 4.7 Å of the guest's site count, so the path has any way that the vacancy needs round the guest as well as their exchange. At most one host atom may be on a site of another element, and it has to stay near the guest. It leaves out the energy to form the vacancy.", "method": "Plane-wave PAW DFT in our DFT code, on the host's r²SCAN lattice, with the supercell fixed and all atoms free. Forms were relaxed from many starts and joined by climbing-image elastic bands, in r²SCAN at 420 eV, in 96 sites with 2×2×2 k-points. In all it took 39 relaxations and 64 bands in r²SCAN. r²SCAN's barrier is from single points on the deciding structures, at 520 eV with 4×4×4 k-points. It has no spin polarisation. There is no zero-point, thermal, spin–orbit or added dispersion term.", "known_errors": "r²SCAN missed 10 measured activation energies of solutes in Cu and Al by 0.23 eV on average (at worst 0.56 too low). No other host was checked. The search can miss a lower form or path. A second one, with other random starts and twice the effort, moved 3 of 97 barriers by over 0.1 eV. VASP, on the same structures, came within 0.02 eV of 18 r²SCAN barriers of closed-shell defects in hosts with a gap, on average, and 0.11 at worst.", "migration_barrier_eV": {"r2SCAN": 0.9}, "r2SCAN_barrier_is_for_travel": "along [0 1 0]", "highest_hop_in_which_the_guest_moves": {"top_over_the_lowest_form_eV": {"r2SCAN": 0.41}, "top_over_its_own_lower_end_in_r2SCAN_as_relaxed_eV": 0.34}, "directions": {"about": "These are r²SCAN's as relaxed, and those by extent count from form A. Directions and planes are in the conventional cell, and stand for their equivalents, which together may span more dimensions than one path does. All but the lowest had a lighter search, and so are upper bounds.", "r2SCAN_barriers_by_extent_of_travel_eV": {"along [0 1 0]": 0.9, "in all three dimensions": 1.45}}, "path": {"about": "Structures and energies here are r²SCAN's as relaxed, before the final single points, and energies count from form A. A letter stands for all of a form's copies by symmetry, and a hop may be taken either way. Up to five of the lowest forms are listed, with those on the path. Other atoms than those named may lie well off their sites.", "forms": {"A": {"r2SCAN_energy_eV": 0.0, "is": "B on a site of Si, with a site of Si empty 4.6 Å from its own. Nearest to the guest are 6 Ni at 2.04 to 2.34 Å."}, "B": {"r2SCAN_energy_eV": 0.02, "is": "B on a site of Si, with a site of Si empty 3.1 Å from its own. Nearest to the guest are 6 Ni at 2.06 to 2.30 Å."}, "C": {"r2SCAN_energy_eV": 0.03, "is": "B on a site of Si, with a site of Si empty 4.6 Å from its own. Nearest to the guest are 6 Ni at 2.10 to 2.27 Å and 2 Si at 2.56 to 2.57 Å."}, "D": {"r2SCAN_energy_eV": 0.05, "is": "B on a site of Si, with a site of Si empty 4.5 Å from its own. Nearest to the guest are 6 Ni at 2.00 to 2.36 Å."}, "E": {"r2SCAN_energy_eV": 0.06, "is": "B on a site of Si, with a site of Si empty 3.3 Å from its own. Nearest to the guest are 6 Ni at 2.07 to 2.28 Å and 1 Si at 2.58 Å."}, "F": {"r2SCAN_energy_eV": 0.08, "is": "B on a site of Si, with a site of Si empty 3.4 Å from its own. Nearest to the guest are 6 Ni at 2.09 to 2.39 Å and 2 Si at 2.43 to 2.61 Å."}, "G": {"r2SCAN_energy_eV": 0.16, "is": "B on a site of Si, with a site of Si empty 2.6 Å from its own. Nearest to the guest are 6 Ni at 2.05 to 2.32 Å and 1 Si at 2.53 Å."}, "H": {"r2SCAN_energy_eV": 0.62, "is": "B on a site of Si, with a site of Si empty 2.6 Å from its own. Nearest to the guest are 5 Ni at 2.02 to 2.28 Å, 1 Si at 2.05 Å and 1 Ni at 2.48 Å."}}, "hops": [{"hop": 1, "between": ["G", "F"], "largest_moves": "Si by 2.3 Å", "r2SCAN_energies_along_it_eV": [0.16, 0.51, 0.81, 0.72, 0.72, 0.66, 0.26, 0.09]}, {"hop": 2, "between": ["G", "H"], "largest_moves": "Si by 1.7 Å", "r2SCAN_energies_along_it_eV": [0.16, 0.35, 0.74, 0.9, 0.74, 0.62], "is_the_highest": true}, {"hop": 3, "between": ["F", "F"], "largest_moves": "B by 3.2 Å", "r2SCAN_energies_along_it_eV": [0.08, 0.2, 0.32, 0.41, 0.38, 0.42, 0.32, 0.2, 0.09]}], "a_sequence_of_hops_that_repeats": [1, 2, 2, 1, 3], "at_the_highest_saddle": "Nearest to the guest are 6 Ni at 2.02 to 2.43 Å and 1 Si at 2.11 Å.", "r2SCAN_top_of_the_lowest_path_found_that_passes_through_A_as_relaxed_eV": 1.31}, "r2SCAN_as_relaxed_by_sites_in_the_supercell_eV": {"96": 0.9}, "structures": {"about": "The cells are the host's r²SCAN ones. The atoms are those within 4.5 Å of the guest, in Å from it, as r²SCAN relaxed them. The saddle needn't lie beside the lowest form.", "space_group": "Pnma (62)", "conventional_cell_ang": [[5.101, 0.0, 0.0], [0.0, 3.352, 0.0], [0.0, 0.0, 5.566]], "supercell_ang": [[0.0, 0.0, -11.131], [0.0, -10.057, -5.566], [-10.202, 0.0, -5.566]], "lowest_form": ["B 0.00 0.00 0.00", "Ni 1.54 -0.02 -1.34", "Ni -0.89 -1.36 1.26", "Ni -0.95 1.43 1.30", "Ni -0.91 -0.02 -2.07", "Ni 1.52 1.59 0.69", "Ni 1.54 -1.62 0.70", "Si -1.84 1.63 -0.82", "Si -1.86 -1.66 -0.78", "Si 0.67 1.66 -2.65", "Si 2.51 -0.01 1.99", "Si 0.66 -1.71 -2.65", "Si -0.07 3.28 0.15", "Si -2.64 -0.07 1.98", "Si -0.12 -3.30 0.25", "Si 0.67 1.64 2.90", "Si 0.66 -1.69 2.89", "Ni -0.92 -0.04 3.50", "Si 3.21 1.64 -0.82", "Si 3.21 -1.69 -0.81", "Ni -3.46 0.02 -1.42", "Ni 1.59 -3.37 -1.36", "Ni -3.54 1.64 0.69", "Ni 1.62 3.34 -1.40", "Ni -3.59 -1.67 0.67", "Ni -0.93 3.34 -2.07", "Ni -0.94 -3.37 -2.06", "Si 2.49 -0.03 -3.56", "Si -2.58 0.00 -3.60", "Ni 1.64 -0.03 4.18"], "highest_saddle": ["B 0.00 0.00 0.00", "Ni 1.45 -0.02 -1.41", "Ni -1.09 1.35 1.19", "Si -1.92 -0.76 -0.45", "Ni 1.34 1.57 0.62", "Ni 1.36 -1.63 0.64", "Ni -1.10 -1.63 1.39", "Ni -0.98 0.04 -2.22", "Si 2.35 -0.02 1.93", "Si -0.32 3.19 0.03", "Si 0.48 -1.68 -2.70", "Si 0.52 1.68 -2.71", "Si 0.46 1.63 2.82", "Si -0.27 -3.29 0.04", "Si 0.56 -1.70 2.88", "Si -2.78 -0.02 2.00", "Si 3.06 1.66 -0.86", "Si 3.06 -1.70 -0.86", "Ni -1.07 -0.06 3.48", "Ni 1.46 3.33 -1.45", "Ni 1.46 -3.37 -1.46", "Ni -3.71 -0.05 -1.49", "Ni -3.69 1.57 0.63", "Ni -1.04 3.33 -2.16", "Ni -3.71 -1.65 0.66", "Ni -1.04 -3.36 -2.15", "Si 2.33 -0.02 -3.63", "Ni 1.47 0.00 4.13", "Si 2.31 3.29 1.89", "Ni 3.95 1.67 1.34"]}, "warnings_in_any_run_including_those_set_aside": {"cutoff_below_recommended": "The cutoff of 420 eV is below the recommended 500 eV.", "neb_end_point": "The last end point is at least 0.679 eV higher than another geometry on the same side of the energy maximum, so the barrier from this end point is underestimated."}, "run_times": ["a stretch of the search, which is many r²SCAN relaxations and elastic bands, in our DFT code, 5 runs (95 atoms): 1,954 to 6,135 s each on 16 vCPUs (AMD EPYC).", "r²SCAN single point, at the higher cutoff and on the finer mesh, in our DFT code, 9 runs (95 atoms): 172 to 221 s each on 16 vCPUs (AMD EPYC)."]}